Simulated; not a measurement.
{"film": "amorphous Ga₂O₃", "defect": "an oxygen vacancy", "method": "Plane-wave PAW DFT in VASP 6.6.1, with the potentials In_d, Ga_d_GW, Zn, O and H, at 450 eV, in a periodic amorphous cell of about 72 metal atoms, made self-consistent at the one k-point (¼, ¼, ¼). Each run begins with a rough one in PBEsol, which in a charged cell gives a BRMIX warning, as it starts from neutral atoms. Every run is a single point at a structure that r²SCAN relaxed in our DFT code, in a cell that a learned potential had quenched. A defect's structure is a minimum from a search about one site. It needn't be the lowest there, nor its charge the stable one. The cell has one defect for about 100 O, and a uniform background cancels any charge. Its O are matched to the perfect film's by the least movement, which also names any vacant site, and a distance from the defect is from the nearest of that site and its H. r²SCAN and LAK are meta-GGAs, and HSE06 is a screened hybrid. A shift is a core electron's binding energy, as XPS sees it, less its element's mean in the perfect cell. An initial-state shift has no hole, and is that of the depth of r²SCAN's 1s level, for the metals too. A shift with the hole comes from the cost in total energy of taking an electron from one atom's O 1s, In 3d, Ga 2p or Zn 2p shell and out of the cell, while the valence electrons relax, without spin, and the atoms and the other core electrons are held. That cost less the 1s level's depth is set against its mean over eight O, or two atoms of that metal, drawn at random from the perfect cell, and the difference is added to the initial-state shift. A defect's cell is aligned with the perfect one on the levels of the half of the atoms that lie furthest from the defect. The atoms described are any hydroxyl's O, the nearest metal to any H on metal and, where electrons are trapped, the nearby metal or pair of metals whose spheres gain most s electrons in r²SCAN. Beside an H, those must also match the metals that hold the electrons in our DFT code. If that leaves no O or no metal, the most changed one is added, which is that within 4 Å whose 1s level the defect moves most, up or down. In, Ga and Zn count as bonded to O within 2.65, 2.35 and 2.5 Å, and to H within 2.45, 2.2 and 2.25, and H to O within 1.3.", "film's_making": "The film is modelled by 8 cubic, periodic and stoichiometric cells of 180 atoms, with no surface and no hydrogen of their own. A learned potential cooled each from a melt, at 10 K/ps from 1,900 to 700 K, at no pressure. r²SCAN relaxed the cells to zero pressure, though a cube keeps a shear stress of about 1 GPa, and aged them: it put a vacancy (neutral, and +2) or a proton at each O, or a hydride beside each metal atom, relaxed, undid that and relaxed again, and kept any form that was over 0.04 eV lower with no O–O or metal–metal bond. A wider search can still find lower ones. A sputtered or ALD film isn't made so, and its structure may differ.", "known_errors": "An initial-state shift can have the wrong sign beside a defect: in our first 450 or so defects, r²SCAN's hole added 0.4 to 1.0 eV at a hydroxyl, and took 0.3 to 1.0 eV from a metal with trapped electrons, 0.2 ± 0.1 from a hydride's metal and 0.1 ± 0.2 from an O beside a vacancy. Beside a charged defect that was alone, with no free carriers, the shifts would be roughly 0.2 eV higher for each positive charge and lower for each negative one, which can be 100% of them, and that isn't added. The few drawn atoms leave the zero of the shifts with a hole unsure by about 0.04 eV, or 8% of a shift of 0.5 eV. In five defects' cells, a cutoff of 600 eV or four k-points moved r²SCAN's shifts by at most 0.01 eV, or 2% of their mean size. Between gases, such shifts were within about 5% of those of PySCF with all electrons, though each metal had only two or three gases. No larger cell was tried, and no second code has repeated a film.", "lab_check": "Against hydroxyls' measured O 1s shifts in eight crystalline hydroxides and oxyhydroxides, r²SCAN's were 14% (0.16 eV) off on average, mostly too small, which passes our bar of 25%. LAK's and HSE06's were 12% off. In amorphous InGaZnO₄, ZnGa₂O₄ and ZnAl₂O₄, seven separations of O 1s from a metal's line, less the same in that metal's own oxide, were 92% (0.23 eV) off in r²SCAN, which misses that bar, though the sources themselves scatter by 0.1 to 0.3 eV. The shifts of metal–metal bonds in GaSe and InSe had the right sign and were 33% too small, but are too few for a test. No shift at a vacancy or a hydride was checked.", "series": "XPS shifts: oxygen vacancies in amorphous Ga₂O₃", "cell": {"name": "cell 7, site 75", "atoms_with_no_defect": "Ga72 O108", "side_Å": 12.8, "film's_density_g/cm³": 5.26}, "charge": "0", "metals_about_the_vacant_site_in_the_perfect_film": "Ga2", "atoms_within_4_Å_of_the_defect_or_described_below,_by_their_numbers_in_this_cell,_xyz_in_Å": "the vacant site: 0.00 0.00 0.00; Ga 26: 1.35 -0.40 0.06; Ga 33: -0.40 0.81 1.36; O 155: 1.49 -0.76 -1.85; Ga 36: -0.18 -1.20 -2.38; O 148: 1.51 -2.26 0.19; O 156: -0.96 -2.38 -1.07; O 95: -0.94 0.46 -2.66; O 78: 2.96 0.56 0.35; O 119: -1.77 -0.06 2.48; O 160: 0.79 1.29 2.72; O 128: -1.66 2.22 1.55; O 83: 2.14 -1.07 2.40; O 140: -3.25 -0.70 -0.73; Ga 15: 1.29 -2.71 1.96; Ga 68: -2.68 -2.42 -0.40; Ga 55: 0.45 -3.56 -0.59; Ga 52: -2.80 0.27 -2.36; O 103: 1.86 3.12 0.71; O 77: -3.00 1.86 -1.27; Ga 67: 3.04 2.23 -0.47; O 72: -0.40 -2.78 2.74; Ga 29: -3.11 2.40 0.45", "atoms": [{"line": "O 1s of atom 155", "is": "the most changed O within 4 Å", "neighbours_(and_how_many_O_each_metal_has)": "Ga at 1.81 Å (4 O), Ga at 1.85 Å (5 O), Ga at 1.96 Å (3 O)", "from_the_defect_Å": 2.5, "in_the_perfect_film": "Ga at 1.82 Å (5 O), Ga at 1.82 Å (4 O), Ga at 1.93 Å (5 O)", "moved_from_there_Å": 0.21, "initial-state_shift_in_r²SCAN_eV": 0.37, "of_which_the_change_from_the_perfect_film_eV": 0.33, "shift_with_the_hole_eV": {"r²SCAN": 0.37, "LAK": 0.36, "HSE06": 0.39}}, {"line": "Ga 2p of atom 26", "is": "a metal with a share of the trapped electrons", "neighbours": "O at 1.87, 1.89 and 1.96 Å; nearest metal Ga at 2.49 Å", "from_the_defect_Å": 1.41, "in_the_perfect_film": "O at 1.83, 1.86, 1.86, 1.93 and 2.29 Å; nearest metal Ga at 2.88 Å", "moved_from_there_Å": 0.44, "s_electrons_gained_in_r²SCAN": 0.09, "initial-state_shift_in_r²SCAN_eV": 0.29, "of_which_the_change_from_the_perfect_film_eV": 0.42, "shift_with_the_hole_eV": {"r²SCAN": -0.09, "LAK": -0.1, "HSE06": -0.12}}, {"line": "Ga 2p of atom 33", "is": "a metal with a share of the trapped electrons", "neighbours": "O at 1.87, 1.90 and 1.97 Å; nearest metal Ga at 2.49 Å", "from_the_defect_Å": 1.63, "in_the_perfect_film": "O at 1.78, 1.83, 1.86 and 1.93 Å; nearest metal Ga at 2.77 Å", "moved_from_there_Å": 0.19, "s_electrons_gained_in_r²SCAN": 0.09, "initial-state_shift_in_r²SCAN_eV": 0.06, "of_which_the_change_from_the_perfect_film_eV": 0.27, "shift_with_the_hole_eV": {"r²SCAN": -0.31, "LAK": -0.33, "HSE06": -0.33}}], "other_atoms_within_4_Å": {"columns": "the atom (and its neighbours), its distance from the defect in Å, its initial-state shift in r²SCAN, and the change in that from the perfect film, in eV", "rows": ["Ga 36 (4 O) 2.67 0.31 0.17", "O 148 (Ga3) 2.72 -0.12 0.01", "O 156 (Ga3) 2.78 0.92 0.13", "O 95 (Ga3) 2.86 0.70 0.24", "O 78 (Ga3) 3.04 0.27 -0.13", "O 119 (Ga3) 3.05 0.17 -0.12", "O 160 (Ga3) 3.11 -0.87 -0.26", "O 128 (Ga3) 3.17 -0.06 -0.10", "O 83 (Ga3, was Ga4) 3.39 -0.47 -0.22", "O 140 (Ga3) 3.40 0.95 0.04", "Ga 15 (5 O) 3.59 -0.55 -0.07", "Ga 68 (4 O) 3.63 0.56 0.05", "Ga 55 (4 O) 3.64 0.07 0.09", "Ga 52 (5 O) 3.67 0.04 0.03", "O 103 (Ga3) 3.70 0.32 -0.07", "O 77 (Ga3) 3.76 -0.18 -0.01", "Ga 67 (4 O) 3.80 -0.05 -0.03", "O 72 (Ga3) 3.93 -0.38 -0.06", "Ga 29 (4 O) 3.95 0.02 -0.04"]}, "initial-state_shifts_in_r²SCAN_of_the_cell's_107_O": {"mean_change_from_the_perfect_film_of_the_13_within_4_Å_eV": -0.02, "greatest_eV": {"here": 0.95, "at_the_same_sites_in_the_perfect_film": 0.9}, "number_over_+0.8_eV": {"here": 4, "at_the_same_sites_in_the_perfect_film": 2}}, "mean_seconds_for_one_hole_on_16_vCPUs,_with_the_last_two_starting_from_r²SCAN's_orbitals": {"the start in PBEsol": 222, "r²SCAN": 312, "LAK": 299, "HSE06": 2273}, "run_times": ["r²SCAN ground state, with core levels and field gradients, in VASP, 2 runs (179 to 180 atoms): 590 to 1,113 s each on 16 vCPUs (AMD EPYC, Intel Xeon).", "single points with a core hole in r²SCAN, then LAK, then HSE06, in VASP, 3 runs (179 atoms): 2,810 to 3,549 s each on 16 vCPUs (AMD EPYC, Intel Xeon).", "LAK ground state, with core levels and field gradients, in VASP (179 atoms): 700 s on 16 vCPUs (Intel Xeon).", "HSE06 ground state, with core levels and field gradients, in VASP (179 atoms): 3,069 s on 16 vCPUs (AMD EPYC)."]}